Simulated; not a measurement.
{"formula": "C22H34N2Ni2O20", "space_group": "P-1", "property": "relaxed structure and formation energy", "method": {"name": "r²SCAN+rVV10", "program": "dft", "known_error": "On molecular and organic crystals with hydrogen in our tests, none with a Hubbard U, it put 14 formation energies 0.1 eV per atom below their measured enthalpies, and made volumes 5% too small, on average. Its competing phases and elements may have used any of our builds. Put on one zero, their energies agreed within 0.13 meV per atom in nine of ten, but about one magnetic run in fifty ended in another state."}, "notes": ["The hull is built from a list of measured and predicted phases of these elements, in the same method. Most of those were relaxed by a learned potential and then loosely by DFT, which in a few left the potential's cell as it was.", "The formula unit of a net moment is NiC₁₁O₁₀NH₁₇.", "In our tests the cohesive energies of 22 transition metals missed by 0.4 eV per atom on average, and a compound carries its elements' errors in proportion.", "The formation energy leaves out zero-point energy, which matters with so much hydrogen, and in our tests those of compounds rich in N–H bonds lay 0.06 to 0.19 eV per atom below their measured enthalpies.", "An organic compound can lie far above the hull and still keep, since its bonds change only over high barriers.", "The groups are judged by their atoms' distances, and leave out bonds to metals.", "A label such as H1 counts that element's sites, in the structure's order.", "The formation energy is relative to N₂ molecules, H₂ molecules, ferromagnetic fcc Ni, graphite and O₂ molecules.", "Our list of phases has no other structure of this formula, so none was compared.", "Without a U, the gap in r²SCAN+rVV10 of a compound with moments on an open d shell can be several times too narrow.", "r²SCAN+rVV10 can choose the wrong magnetic order, or give one to a crystal that really has none."], "caution": "Some of these results are doubtful; see the notes after them.", "structure": {"cell": {"a": 6.998, "b": 10.421, "c": 10.348, "alpha": 111.05, "beta": 90.03, "gamma": 102.02}, "sites": [["N", "2i", 0.0189, 0.0199, 0.6446], ["H", "2i", 0.0397, 1.0042, 0.2723], ["H", "2i", 0.0863, 0.1899, 0.4899], ["H", "2i", 0.0827, 0.3224, 0.8307], ["H", "2i", 0.1375, 0.8209, 0.328], ["H", "2i", 0.1556, 0.0907, 0.6798], ["H", "2i", 0.1589, 0.8092, 0.7971], ["H", "2i", 0.1605, 0.8508, 0.5782], ["H", "2i", 0.2618, 0.4083, 0.3343], ["H", "2i", 0.2638, 0.9947, 0.4333], ["H", "2i", 0.2639, 0.1453, 0.1793], ["H", "2i", 0.2893, 0.9668, 0.8357], ["H", "2i", 0.3221, -0.0058, 0.1455], ["H", "2i", 0.3152, 0.3998, 0.4769], ["H", "2i", 0.3301, 0.7637, 0.9405], ["H", "2i", 0.4069, 0.5601, 0.2234], ["H", "2i", 0.4365, 0.2687, 0.5899], ["H", "2i", 0.4314, 0.6343, 0.4766], ["Ni", "1a", 0, 0, 0], ["Ni", "1g", 0, 0.5, 0.5], ["C", "2i", 0.0516, 0.8889, 0.5354], ["C", "2i", 0.1227, 0.9188, 0.4091], ["C", "2i", 0.1181, 0.5296, 0.7323], ["C", "2i", 0.1642, 0.4218, 0.9042], ["C", "2i", 0.1962, 0.5416, 0.8702], ["C", "2i", 0.2033, 0.2967, 0.064], ["C", "2i", 0.2367, 0.4282, 0.0319], ["C", "2i", 0.3012, 0.6697, 0.9657], ["C", "2i", 0.344, 0.5561, 0.1261], ["C", "2i", 0.3761, 0.6774, 0.0938], ["C", "2i", 0.4945, 0.1867, 0.8115], ["O", "2i", 0.0225, 0.4118, 0.648], ["O", "2i", 0.1034, 0.1854, 0.9734], ["O", "2i", 0.1463, 0.6361, 0.6957], ["O", "2i", 0.1588, 0.9098, 0.8405], ["O", "2i", 0.2123, 0.0425, 0.1577], ["O", "2i", 0.2611, 0.4593, 0.436], ["O", "2i", 0.278, 0.3036, 0.1783], ["O", "2i", 0.391, 0.1889, 0.7126], ["O", "2i", 0.4462, 0.2952, 0.508], ["O", "2i", 0.4916, 0.0778, 0.8391]], "relaxed_in": "r²SCAN+rVV10", "before_relaxation": {"source": "a measured one from the Crystallography Open Database", "space_group": "P-1", "cell": {"a": 7.136, "b": 10.515, "c": 10.517, "alpha": 110.55, "beta": 91.34, "gamma": 102.42}, "sites": [["N", "2i", 0.0264, 0.0225, 0.6427], ["H", "2i", 0.0149, 0.9973, 0.2846], ["H", "2i", 0.0606, 0.1803, 0.4879], ["H", "2i", 0.0941, 0.3393, 0.8419], ["H", "2i", 0.1296, 0.8337, 0.3402], ["H", "2i", 0.1392, 0.0873, 0.6705], ["H", "2i", 0.155, 0.8257, 0.8112], ["H", "2i", 0.157, 0.8604, 0.5715], ["H", "2i", 0.2401, 0.4164, 0.3494], ["H", "2i", 0.2423, 0.9861, 0.4315], ["H", "2i", 0.2491, 0.1304, 0.171], ["H", "2i", 0.2739, 0.9663, 0.8524], ["H", "2i", 0.2999, 0.0004, 0.1525], ["H", "2i", 0.2998, 0.4151, 0.4807], ["H", "2i", 0.3285, 0.7487, 0.9453], ["H", "2i", 0.3958, 0.5595, 0.2079], ["H", "2i", 0.4427, 0.2447, 0.5584], ["H", "2i", 0.4512, 0.6526, 0.4923], ["Ni", "1a", 0, 0, 0], ["Ni", "1g", 0, 0.5, 0.5], ["C", "2i", 0.0577, 0.8927, 0.5357], ["C", "2i", 0.1174, 0.9202, 0.41], ["C", "2i", 0.1232, 0.5316, 0.7342], ["C", "2i", 0.1652, 0.4238, 0.9052], ["C", "2i", 0.1993, 0.5428, 0.8721], ["C", "2i", 0.2009, 0.2984, 0.0642], ["C", "2i", 0.2358, 0.4293, 0.0316], ["C", "2i", 0.3054, 0.6686, 0.967], ["C", "2i", 0.3444, 0.5557, 0.1242], ["C", "2i", 0.3776, 0.6763, 0.0942], ["C", "2i", 0.4947, 0.1869, 0.8089], ["O", "2i", 0.0285, 0.4154, 0.6503], ["O", "2i", 0.1037, 0.1871, 0.9746], ["O", "2i", 0.1537, 0.638, 0.6999], ["O", "2i", 0.1637, 0.9131, 0.8475], ["O", "2i", 0.2116, 0.0449, 0.1615], ["O", "2i", 0.2528, 0.4563, 0.4358], ["O", "2i", 0.2703, 0.3072, 0.1792], ["O", "2i", 0.3942, 0.1903, 0.7112], ["O", "2i", 0.4453, 0.2873, 0.503], ["O", "2i", 0.4945, 0.0788, 0.8339]]}}, "values": {"formation_energy_eV_per_atom": -0.678, "energy_above_hull_meV_per_atom": 106, "cohesive_energy_eV_per_atom": 4.75, "band_gap_eV": 2.87, "gap_is_direct": false, "least_direct_gap_eV": 2.88, "density_g_per_cm3": 1.85, "volume_Å3_per_atom": 8.58, "magnetic_order": "ferrimagnetic", "kind_of_order_is_decided_in_this_method": false, "net_moment_μB_per_formula_unit": 0.0, "covalent_groups_of_non_metals_per_formula_unit": {"C4H12N2": 1, "C9H3O6": 2, "H2O": 8}, "dimensions_of_bonding": 1, "is_polar": false, "nearest_neighbours_Å": {"H–O": 0.98, "N–H": 1.04, "H–C": 1.08, "C–O": 1.26, "C–C": 1.39, "Ni–O": 2.02}, "neighbours": {"N": "2 H at 1.04 and 1.05 Å (109° apart) and 2 C at 1.49 Å (C–N–C 111°)", "H1": "1 N at 1.04 Å, facing 1 O at 1.78 Å (N–H···O 161°)", "H2, H3, H4, H7, H9, H14 and H15": "1 C at 1.08 to 1.09 Å", "H5": "1 N at 1.05 Å, facing 1 O at 1.71 Å (N–H···O 171°)", "H6, H8, H10, H11, H12, H13 and H16": "1 O at 0.98 to 1.00 Å, facing 1 O at 1.61 to 1.75 Å (O–H···O 159 to 173°)", "H17": "1 O at 0.98 Å, facing 1 O at 1.86 Å (O–H···O 160°)", "Ni1 and Ni2": "6 O at 2.02 to 2.12 Å", "C1 and C2": "2 H at 1.09 Å (109° apart), 1 N at 1.49 Å and 1 C at 1.51 Å (N–C–C 110 to 111°)", "C3, C6 and C11": "2 O at 1.26 to 1.27 Å (119 to 124° apart) and 1 C at 1.48 to 1.50 Å", "C4, C8 and C9": "1 H at 1.08 Å and 2 C at 1.39 Å (C–C–C 120 to 121°)", "C5, C7 and C10": "3 C at 1.39 to 1.50 Å", "O1, O2 and O3": "1 C at 1.26 to 1.27 Å and 1 Ni at 2.03 to 2.12 Å (C–O–Ni 88 to 126°)", "O4, O5 and O6": "2 H at 0.98 to 1.00 Å (103 to 110° apart) and 1 Ni at 2.02 to 2.07 Å", "O7, O8 and O10": "1 C at 1.26 Å", "O9": "2 H at 0.98 Å (107° apart)"}, "lowest_mixture_of_other_formulas": [{"formula": "H2O", "space_group": "R-3", "share_of_atoms": 0.412, "formation_energy_eV_per_atom": -1.067, "structure_is_from": "the Materials Project"}, {"formula": "C", "share_of_atoms": 0.25}, {"formula": "(NH4)2CO3·H2O", "space_group": "Pnma", "share_of_atoms": 0.212, "formation_energy_eV_per_atom": -0.855, "structure_is_from": "OQMD"}, {"formula": "NiCO3", "space_group": "R-3c", "share_of_atoms": 0.062, "formation_energy_eV_per_atom": -1.456, "structure_is_from": "the Materials Project"}, {"formula": "Ni(OH)2", "space_group": "Cm", "share_of_atoms": 0.062, "formation_energy_eV_per_atom": -1.135, "structure_is_from": "OQMD"}], "energy_above_that_mixture_meV_per_atom": 106}, "measured": ["Measured at an unlisted temperature: a = 7.136 Å, b = 10.515 Å, c = 10.517 Å, α = 110.55°, β = 91.34° and γ = 102.42° (Han and Wei, Acta Crystallographica E, 2005; COD 2207263). The relaxed volume is 4.3% smaller. In the measured cell, the relaxed fractional coordinates put every atom but H within 0.08 Å of its measured place, and every H within 0.35 Å. A measured place of H is often rough, above all where it was found with X-rays, which hardly see H and put it too near the atom that it is bonded to."], "notes_on_the_results": {"notes": ["DFT reaches this structure both by itself and after a learned potential has taken the relaxation's first steps. No distortion of lower symmetry was looked for, except any that an order of spins or orbitals brings, so the crystal may be unstable against one.", "The lowest orders that were compared lie within 1 meV per magnetic atom of each other, so in this method the crystal would order only below about 10 K, if at all, unless other pairs of spins couple more strongly.", "The strongest bonds, judged by their lengths, form chains and separate C₄H₁₂N₂ and H₂O groups, and the shortest contact between those is H–O at 1.61 Å. That joins two of one kind of part, and not parts of different kinds. Between atoms other than H it is O–O at 2.59 Å.", "The magnetic order is undecided, since the lowest states are too close to rank with confidence.", "The band gap runs from the top of the valence bands at the zone-boundary point k = (0, 0.5, −0.5) in the spin of the negative moments to the bottom of the conduction bands at the zone-boundary point k = (0.5, 0, 0) in the other. The least direct gap within one spin lies at the zone-boundary point k = (0.5, 0, 0). Here k is in the reciprocal axes of the conventional cell."]}, "run_times": {"relaxation_and_ground_state": ["The learned potential PET-OMat, first guess at the structure, which DFT may not use (80 atoms): 44 s on 4 vCPUs (AMD EPYC).", "r²SCAN+rVV10 single point, 15 runs: from 10 s (80 atoms, 18 k-points, spin-polarised, light settings) to 38 s (160 atoms, 9 k-points, spin-polarised, light settings) on 16 vCPUs (AMD EPYC), summing to 5.5 min.", "r²SCAN+rVV10 relaxation, 7 runs (spin-polarised): from 23 s (80 atoms, 18 k-points, 2 steps) to 79 s (160 atoms, 36 k-points, 2 steps) on 16 vCPUs (AMD EPYC), summing to 6.3 min.", "r²SCAN+rVV10 single point with band energies, 3 runs (80 atoms, 72 k-points, spin-polarised): from 48 s to 89 s (both of those: bands at 30 k-points) on 16 vCPUs (AMD EPYC), summing to 3.6 min.", "Together these used 4.2 vCPU-hours."]}}